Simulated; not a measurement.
{"formula": "Rb4HBr2Cl", "space_group": "P2/m", "property": "band gap", "method": {"name": "HSE06, without phonons or spin–orbit coupling, but for the values that name the coupling", "program": "dft"}, "notes": ["Coordinates of k are in the reciprocal axes of the conventional cell."], "structure": {"cell": {"a": 8.068, "b": 4.657, "c": 8.094, "beta": 109.32}, "sites": [["Rb", "2m", 0.2473, 0, 0.7692], ["Rb", "2n", 0.2347, 0.5, 0.2268], ["H", "1a", 0, 0, 0], ["Br", "1f", 0, 0.5, 0.5], ["Br", "1g", 0.5, 0, 0.5], ["Cl", "1e", 0.5, 0.5, 0]], "relaxed_in": "r²SCAN+rVV10", "starting_structure": "a calculated one from the Alexandria database"}, "values": {"band_gap_eV": 4.68, "gap_type": "indirect", "valence_top_at": "zone-boundary point k = (0.5, 0.5, 0)", "conduction_bottom_at": "Γ", "least_direct_gap_eV": 4.84, "least_direct_gap_at": "zone-boundary point k = (0, 0, 0.5)", "band_gap_with_spin_orbit_eV": 4.68}, "ground_state": {"method": "r²SCAN+rVV10", "program": "dft", "energy_above_hull_meV_per_atom": 20, "band_gap_eV": 4.04, "magnetic_order": "none"}, "notes_on_the_results": {"notes": ["Spin–orbit coupling doesn't change the gap in r²SCAN on this structure, and so is taken not to change HSE06's."], "on_the_method": {"known_error": "In our tests on ten ionic halides to which it gave 4 to 6 eV, HSE06 was 1.1 to 2.6 eV narrower than the measured band gap."}}, "run_times": {"this_property": ["HSE06 single point with band energies (8 atoms, 16 k-points, bands at 1 k-point): 14 s on 16 vCPUs (Intel Xeon).", "r²SCAN single point, 2 runs (8 atoms): 6 s (32 k-points) and 16 s (128 k-points) on 4 vCPUs (Intel Xeon).", "r²SCAN single point with band energies (8 atoms, 32 k-points, bands at 96 k-points): 8 s on 16 vCPUs (Intel Xeon).", "r²SCAN single point with band energies (8 atoms, 32 k-points, bands at 43 k-points): 10 s on 4 vCPUs (Intel Xeon).", "r²SCAN+SOC single point with band energies (8 atoms, 32 k-points, with a search for the band edges over many further k-points): 16 s on 16 vCPUs (Intel Xeon).", "Together these used 12 vCPU-minutes.", "Of these, the runs added for a study of the band edges with spin–orbit coupling (methods run: r²SCAN, r²SCAN+SOC) used 8.5 vCPU-minutes.", "A calculation may also rest on runs that weren't added for it."]}}